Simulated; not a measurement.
{"formula": "Ca5Ga6O14", "space_group": "Cmc2_1", "property": "point defect", "of": {"defect": "interstitial O"}, "method": {"name": "r²SCAN supercell at one k-point, searched from several starting structures in PBEsol, corrected for its size, and set against HSE06's band edges", "program": "VASP 6.6.1, with our DFT code for the band edges and the permittivity, and pydefect 0.10.1 for the correction", "known_error": "This sort of defect wasn't checked systematically, but donors' levels deeper than 0.1 eV were 0.4 eV from measured ones on average, and anion vacancies' 0.6 eV; formation energies were 0.5 eV off for Schottky and Frenkel pairs, nearly all in halides, and a like calculation of neutral oxygen vacancies was 0.8 eV off."}, "notes": ["Charges from +2 to −2 were calculated, in a supercell of 100 atoms whose images lie 11.3 Å apart. There, at one mean-value k-point, away from Γ, VASP relaxed 17 defect structures with PBEsol, and then, with r²SCAN, the best at each charge that the defect held. A relaxation stops, often at its first step in the second functional, once it is predicted to gain under 4 meV more in the first or 8 meV in the second, and that gain is counted. One that runs out of steps may have up to 50 meV left. The size correction (after Kumagai and Oba) uses a static permittivity of 7.8 to 11.8 by axis.", "The remaining notes are on the crystal's structure and ground state.", "The gap in r²SCAN is typically 20 to 30% too narrow, by our tests."], "caution": "Some of these results are doubtful; see the notes after them.", "values": {"host_band_gap_eV": 4.91, "stable_charges": [2, 1, 0, -1, -2], "transition_levels": [{"charges": "+2/+1", "above_valence_band_eV": 0.57, "below_conduction_band_eV": 4.34}, {"charges": "+1/0", "above_valence_band_eV": 1.36, "below_conduction_band_eV": 3.55}, {"charges": "0/-1", "above_valence_band_eV": 2.44, "below_conduction_band_eV": 2.47}, {"charges": "-1/-2", "above_valence_band_eV": 2.45, "below_conduction_band_eV": 2.45}], "formation_energy_with_fermi_level_at_valence_band_top_eV": {"+2": 0.18, "+1": 0.75, "0": 2.1, "-1": 4.55, "-2": 7.0}, "formation_energy_with_fermi_level_in_mid_gap_eV": 2.09, "growth_for_these_energies": {"favours_the_defect": "most", "chemical_potentials_from_elements_at_0_K_eV": {"O": -1.1}, "in_equilibrium_with": ["O₂ gas at 1000 K and 1 bar"]}, "opposite_growth": {"chemical_potentials_from_elements_at_0_K_eV": {"O": -3.63}, "in_equilibrium_with": ["elemental Ga", "solid CaO from the Materials Project"], "adds_to_formation_energy_eV": 2.53}, "unpaired_electrons": {"+2": 0, "+1": 1, "0": 0, "-1": 1, "-2": 0}, "capture_of_a_carrier": {"charge_before": -1, "captures": "electron", "zero_phonon_line_eV": 2.46, "relaxation_energy_eV": 1.77, "mean_phonon_energy_meV": 55, "huang_rhys_factor": 32.4, "classical_barrier_to_nonradiative_capture_eV": 0.07, "emission_peak_if_radiative_eV": null, "emission_width_at_300_K_eV": null}}, "structure": {"cell": {"a": 11.49, "b": 11.269, "c": 10.473}, "sites": [["Ca", "4a", 0, 0.0268, 0], ["Ca", "8b", 0.1427, 0.316, 0.0452], ["Ca", "8b", 0.1586, 0.3999, 0.4974], ["Ga", "4a", 0, 0.1997, 0.3049], ["Ga", "4a", 0, 0.4997, 0.2799], ["Ga", "8b", 0.1437, 0.1453, 0.7371], ["Ga", "8b", 0.244, 0.097, 0.2687], ["O", "4a", 0, 0.1129, 0.6723], ["O", "4a", 0, 0.2005, 0.1314], ["O", "4a", 0, 0.3534, 0.3672], ["O", "4a", 0, 0.4884, 0.1082], ["O", "8b", 0.1253, 0.1245, 0.3794], ["O", "8b", 0.1263, 0.4342, 0.8665], ["O", "8b", 0.1608, 0.1494, 0.9096], ["O", "8b", 0.2138, 0.2781, 0.6626], ["O", "8b", 0.2346, 0.028, 0.654]], "relaxed_in": "r²SCAN", "starting_structure": "a calculated one from the Materials Project"}, "ground_state": {"method": "r²SCAN", "program": "our DFT code", "energy_above_hull_meV_per_atom": 2, "magnetic_order": "none"}, "notes_on_the_results": {"notes": ["Aligned by the mean electrostatic potential, HSE06's valence-band top lies 0.76 eV below r²SCAN's, and its conduction-band bottom 0.34 eV above r²SCAN's, whose gap is 3.81 eV with the supercell's settings. Unless it is said below, a deep level stays put while those edges move, so its depth changes by that edge's shift.", "At a charge of −2, it has 3 Ga at 2.03 Å, and one O atom has moved 0.8 Å away from it. At a charge of −1, with one unpaired electron and 89% of the atoms' spin on two O, it has 2 Ga at 1.95 Å and 1 O at 2.23 Å, and one O atom has moved 0.9 Å away from it. At a charge of 0, it has 1 O at 1.53 Å. At a charge of +1, with one unpaired electron and 89% of the atoms' spin on two O, it has 1 O at 1.34 Å. At a charge of +2, it has 2 O at 1.48 Å, and 2 O atoms have moved 0.7 Å towards it.", "These energies put the crystal 2 meV per atom above its competing phases of other formulas, which is within the functional's error, so it is taken as level with them, which narrows the chemical potentials' range or fixes them. From its element at 0 K, whatever else that would form, it costs 1.10 eV less.", "At a charge of −1 the defect can capture an electron from the conduction-band bottom, which frees 2.46 eV. The atoms then move, by 5.6 amu^½ Å in mass-weighted distance, and give 1.77 eV to phonons, so the emission peaks at 0.68 eV. Of that relaxation, 0.41 eV is the correction for the cell's size, mostly for the ions' polarisation beyond it. The motion and its forces are only those within the cell. By the forces that set off that motion, the phonons' mean energy is 55 meV, and so the Huang–Rhys factor is 32. That makes the band 0.73 eV wide at half its height in the cold, and 0.83 eV at 300 K. The two states' parabolas cross 0.07 eV up, which is the classical barrier to capture without light. Any error in HSE06's gap passes into these energies. Stiff modes rule the phonons' mean energy, so the Huang–Rhys factor is a lower bound. By these energies so much of what the capture frees goes to phonons that it would hardly give light, so its peak and width are only for information. In our tests in GaN, this method's emission peaks were 0.15 to 0.9 eV too low.", "O₂ is taken as no richer than at 1000 K and 1 bar, and all else is at 0 K. With the Fermi level less than 1.41 eV below the conduction-band bottom its energy is below zero, so it would form until it had pushed the Fermi level back.", "The level (+2/+1) lies inside r²SCAN's own valence band, and would leave the gap if it moved with that edge to HSE06's. By this method, the last hole at a charge of +2 is bound hardly more deeply, if at all, than one that traps itself in the perfect crystal, which gains 1.09 eV with its self-interaction avoided. So it may belong or pass to the host, and that charge may not be stable. The charge −1 is stable by only 0.01 eV, which is within this method's error, so it may not be stable at all. Each charge's spin was chosen in PBEsol, at a k-point that splits degenerate levels, so a higher one may be the true one. Only its likeliest places were calculated, so a lower one may have been missed. Only the nearest neighbours are listed, so longer bonds may be left out. HSE06 often makes so wide a gap too narrow, by a few tenths of an eV or, in the widest, by over 2 eV, so levels may lie further from one edge or both than is given, and one just inside the true gap may be missed. The edges' error also passes into the formation energies of charged states, and of those with a shallow or localised carrier."]}, "run_times": {"this_property": ["Our DFT code, r²SCAN single point (50 atoms, 16 k-points): 30 s on 4 vCPUs (AMD EPYC).", "Our DFT code, HSE06 single point with band energies (50 atoms, 8 k-points, bands at 1 k-point): 5.7 min on 16 vCPUs (AMD EPYC).", "Our DFT code, r²SCAN single point with band energies (50 atoms, 32 k-points, bands at 4 k-points): 14 s on 16 vCPUs (AMD EPYC).", "Our DFT code, r²SCAN DFPT Γ-point phonons, permittivity and Born charges with their ground state (50 atoms, 16 k-points, further k-points of its own for the field's response): 5.0 min on 16 vCPUs (AMD EPYC).", "pydefect, finite-size charge corrections, 18 runs: 2 to 3 s each on 4 vCPUs, summing to 40 s.", "Its runs, timed or not, include those on the perfect crystal, and any on an element, but not those behind its hull of competing phases."]}}